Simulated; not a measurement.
{"formula": "V6MnGa", "space_group": "Pm-3", "property": "magnetic moments under pressure", "method": {"name": "r²SCAN, from cells of slightly less and more volume with the shape and atoms relaxed, at 0 K", "program": "dft", "known_error": "In our tests of r²SCAN on three strongly magnetic metals, the net moment's fall with pressure was within 12% of the measured one in two of them, but three times too small in YFe₂, and in 29 crystals whose d ln m/d ln V was 1 or more, another meta-GGA found no magnetic order in half, and typically differed by a factor of two in the rest."}, "notes": ["The remaining notes are on the crystal's structure and ground state.", "r²SCAN can give a metal moments that are too large, or that the real one lacks, and can choose the wrong order."], "structure": {"cell": {"a": 4.725}, "sites": [["V", "6f", 0.2433, 0, 0.5], ["Mn", "1a", 0, 0, 0], ["Ga", "1b", 0.5, 0.5, 0.5]], "relaxed_in": "r²SCAN", "starting_structure": "a calculated one from the Open Quantum Materials Database"}, "values": {"log_moment_slope_with_log_volume": 3.13, "hydrostatic_bulk_modulus_GPa": 165}, "ground_state": {"method": "r²SCAN", "program": "dft", "energy_above_hull_meV_per_atom": 27, "magnetic_order": "ferrimagnetic"}, "notes_on_the_results": {"notes": ["With 2% less and more volume (steps of 0.02 in ln V), and the shape and atoms relaxed, in the same magnetic order, the pressure changes by +3.42 and −3.20 GPa, which is a bulk modulus of 165 GPa.", "The integral of the spin density's size, which is 0.69 μB per atom, changes by −6.69% when squeezed and by +5.81% when stretched, so d ln m/d ln V is 3.13. The net moment changes by −0.001 and +0.006 μB per formula unit."]}, "run_times": {"this_property": ["r²SCAN relaxation in a fixed cell, 3 runs (8 atoms, 864 k-points, spin-polarised, 3 steps): 13 to 14 s each on 16 vCPUs (AMD EPYC), summing to 40 s."]}}